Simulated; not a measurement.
{"formula": "Cs3Ca2At2Cl5", "space_group": "I4/mmm", "property": "spin–orbit splittings at the band edges", "method": {"name": "r²SCAN with spin–orbit coupling", "program": "dft", "known_error": "In our tests on 11 semiconductors with no atom heavier than tellurium, r²SCAN's split-off energies were typically 5% under the measured ones (in Carrier and Wei, arXiv:cond-mat/0403409), while its gaps are usually too narrow, and its spin splittings have had only one test against measurement (Sakano et al., arXiv:1205.3005)."}, "notes": ["The bands, and so the gap, were made self-consistent with spin–orbit coupling, with no atom moved.", "The crystal has an inversion, which with time reversal keeps every level twofold, so no band's spins are split.", "The remaining notes are on the crystal's structure and ground state.", "Nearly all the compounds of At from which the hull is built are copies of like elements' compounds, so a missing competing phase is likelier than usual.", "Spin–orbit coupling, left out unless a result names it, is strong in At. In our r²SCAN tests it raised four astatides' formation energies by 0.2 eV per At atom, lowered KAtF₄'s by as much, and narrowed the astatides' gaps by up to 0.9 eV.", "The gap in r²SCAN+rVV10 is typically 20 to 30% too narrow, by our tests.", "With spin–orbit coupling a gap in r²SCAN+rVV10 is usually too narrow, so it needn't be nearer the real one than the gap without."], "values": {"r²SCAN_gap_without_the_coupling_eV": 4.5, "r²SCAN_gap_with_the_coupling_eV": 3.69, "valence_top_at": "Γ", "conduction_bottom_at": "Γ", "valence_spin_splitting_meV": 0, "valence_spin_splitting_coefficient_α_eV_Å": 0, "conduction_spin_splitting_meV": 0, "conduction_spin_splitting_coefficient_α_eV_Å": 0}, "structure": {"cell": {"a": 5.424, "c": 29.764}, "sites": [["Cs", "2a", 0, 0, 0], ["Cs", "4e", 0, 0, 0.1704], ["Ca", "4e", 0, 0, 0.4097], ["At", "4e", 0, 0, 0.3019], ["Cl", "2b", 0, 0, 0.5], ["Cl", "8g", 0, 0.5, 0.0875]], "relaxed_in": "r²SCAN+rVV10", "starting_structure": "a guess, made by putting other elements into another crystal's structure, with its cell estimated from like compounds, by learned potentials and a fit to DFT's volumes"}, "ground_state": {"method": "r²SCAN+rVV10", "program": "dft", "energy_above_hull_meV_per_atom": 0, "magnetic_order": "none"}, "notes_on_the_results": {"notes": ["Without the coupling, neither edge is a threefold level that lies clear of the other bands, so no split-off energy is given."]}, "run_times": {"this_property": ["r²SCAN single point, 2 runs (12 atoms): 12 s (25 k-points) and 32 s (100 k-points) on 4 vCPUs (Intel Xeon).", "r²SCAN single point with band energies, 2 runs (12 atoms, 25 k-points): 15 s (bands at 3 k-points) and 38 s (bands at 29 k-points) on 4 vCPUs (Intel Xeon).", "r²SCAN+SOC single point with band energies (12 atoms, 25 k-points, with a search for the band edges over many further k-points): 66 s on 16 vCPUs (AMD EPYC).", "Together these used 24 vCPU-minutes."]}}